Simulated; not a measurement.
{"formula": "TaNiTe5", "space_group": "Cmcm", "property": "orbital make-up of the electronic states", "method": {"name": "r²SCAN+rVV10, with Löwdin's projections of the states", "program": "our DFT code", "known_error": "In our tests on 61 crystals, our DFT code and VASP agreed within 0.05 eV on a centre and 1 point on a share nine times in ten, but another choice of orbitals often changes a share by 10 to 60% of itself, and typically moves a centre by 0.1 eV, or by 0.3 for an early metal's d and 0.7 for a metal's p."}, "notes": ["Our DFT code projects the states on free atoms' orbitals, made orthogonal by Löwdin's method, and our own script averages over energy, so counts and shares are approximate.", "A shell's centre is the mean energy of the middle 80% of its filled states, over all its element's atoms, and its marks are the means around their 10% and 90% points. Its count includes its share of the bonds, so a formally empty shell has one too.", "Energies are from the Fermi level, and states are counted down to −12 eV, or −17 for Ta 5d, Te 5s and Te 5p. A shell may have gaps between its marks, so its centre is a mean and needn't be a level. Weight in a distant band can pull a mark far out, and the centre too.", "Densities of states are of both spins, and are converged to about 5%, except beside narrow peaks and in dips. Those at the Fermi level are averaged over about 0.1 eV, so beside a steep edge they take in its tail.", "The rest of the states lies in shells that aren't named, such as most elements' outer s, or in no orbital, as between the atoms. Most metals' empty p shells aren't projected on, so their neighbours' counts and shares take in part of that weight.", "These states are calculated without spin–orbit coupling, which would split Ta 5d and Te 5p."], "values": {"filled_shells": {"Ni 3d": {"electrons_per_atom": 8.8, "centre_eV": -2.38, "lower_mark_eV": -3.9, "upper_mark_eV": -1.4}, "Ta 5d": {"electrons_per_atom": 4.1, "centre_eV": -2.82, "lower_mark_eV": null, "upper_mark_eV": -0.9}, "Te 5s": {"electrons_per_atom": 1.9, "centre_eV": -11.45, "lower_mark_eV": -12.9, "upper_mark_eV": -7.2}, "Te 5p": {"electrons_per_atom": 4.2, "centre_eV": -3.19, "lower_mark_eV": -5.7, "upper_mark_eV": -0.9}}, "states_at_the_fermi_level_per_eV_per_atom": 0.27, "mean_states_per_eV_per_atom_in_ranges_from_the_fermi_level": {"−1.5 to 0 eV": 0.61, "−0.3 to 0 eV": 0.3, "0 to 0.3 eV": 0.26, "0 to 1.5 eV": 0.4}, "shares_at_the_fermi_level_percent": {"Te 5p": 67, "Ta 5d": 13, "Ni 3d": 13, "Te 5s": 3, "the rest": 5}, "states_at_the_fermi_level_per_eV_per_atom_of_its_element": {"Ni 3d": 0.24, "Ta 5d": 0.25, "Te 5s": 0.009, "Te 5p": 0.25}}, "structure": {"cell": {"a": 3.682, "b": 13.438, "c": 15.102}, "sites": [["Ni", "4a", 0, 0, 0], ["Ta", "4c", 0, 0.4884, 0.25], ["Te", "4c", 0, 0.8298, 0.25], ["Te", "8f", 0, 0.0993, 0.1446], ["Te", "8f", 0, 0.3957, 0.0741]], "relaxed_in": "r²SCAN+rVV10", "starting_structure": "a calculated one from the Materials Project"}, "ground_state": {"method": "r²SCAN+rVV10", "program": "our DFT code", "energy_above_hull_meV_per_atom": 0, "magnetic_order": "none"}, "notes_on_the_results": {"notes": ["Part of Ta 5d lies far down, among the s bands, which pull its lower mark down to −8.1 eV, so that isn't given as a value.", "Within 1.5 eV of the Fermi level the density of states, per eV and atom and averaged over about 0.1 eV, is highest (1.12) at the lower end of that range. Within 1.5 eV of the Fermi level it is lowest (0.25) at +0.10 eV."]}, "run_times": {"this_property": ["Our DFT code, r²SCAN+rVV10 single point with density of states (14 atoms, 300 k-points, 1,805-point k-mesh for the density of states): 77 s on 16 vCPUs (AMD EPYC)."]}}